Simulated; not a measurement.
{"formula": "Na2ThF6", "space_group": "P321", "property": "refractive index and optical absorption", "method": {"name": "r²SCAN by independent particles, moved to HSE06's gap, without excitons, local fields, phonons or spin–orbit coupling", "program": "dft", "known_error": "In our tests on 54 crystals with direct gaps over 1.2 eV, it missed the refractive index measured below the gap by 3% on average, while Abbe numbers were about a quarter too high, and absorption near the edge was often only half the measured."}, "notes": ["The onsets rest on HSE06's gap, which is too narrow in such halides, and leave out excitons, which lower a real edge and so take back part of that error. In our tests on five, that gap lay from 1.5 eV under the measured edge of absorption to 0.3 above it.", "Coordinates of k are in the reciprocal axes of the conventional cell.", "The remaining notes are on the crystal's structure and ground state.", "The gap of a halide in r²SCAN is typically 25 to 35% too narrow, by our tests.", "With spin–orbit coupling a gap in r²SCAN is usually too narrow, so it needn't be nearer the real one than the gap without."], "caution": "Some of these results are doubtful; see the notes after them.", "values": {"refractive_index_at_long_wavelengths": 1.49, "electronic_permittivity": 2.23, "refractive_index_at_589_nm": 1.5, "birefringence_at_long_wavelengths": 0.004, "birefringence_at_589_nm": 0.004, "abbe_number": 94, "onset_of_direct_absorption_at_1_per_μm_eV": 9.23, "onset_above_band_gap_eV": 0.16, "onset_of_direct_absorption_at_10_per_μm_eV": 9.28, "direct_absorption_at_589_nm_per_μm": 0, "efficiency_of_an_ideal_solar_cell_0.5_μm_thick_by_direct_absorption_percent": 0.0}, "structure": {"cell": {"a": 5.946, "c": 3.838}, "sites": [["Na", "2d", "1/3", "2/3", 0.4111], ["Th", "1a", 0, 0, 0], ["F", "3e", 0.618, 0, 0], ["F", "3f", 0.2536, 0, 0.5]], "relaxed_in": "r²SCAN", "starting_structure": "a calculated one from the Materials Project"}, "ground_state": {"method": "r²SCAN", "program": "dft", "energy_above_hull_meV_per_atom": 0, "magnetic_order": "none"}, "notes_on_the_results": {"notes": ["Every transition is moved up by 1.77 eV, which makes the least direct gap 9.16 eV, as in HSE06. The band gap in HSE06 is 9.07 eV, and without phonons nothing is absorbed between the two.", "The transition across r²SCAN's least direct gap, at a point near k = (0.5, 0, 0.41), is forbidden or nearly so: its Kane energy 2|p|²/m is under 0.01 eV. No transition at that point up to 3.0 eV higher has a mean Kane energy of 1 eV.", "The polarisations' onsets lie close together: their spread, from where one reaches 1 per μm to where all do, is 0.01 eV.", "Up to 16 eV, the mean ε₂, smoothed, has peaks of 1.9 at 9.9 eV, 2.9 at 12.4 eV, 3.3 at 13.9 eV and 2.7 at 15.0 eV.", "Spin–orbit coupling, which is left out, narrows the least direct gap by 0.15 eV, and may move the onsets by as much."]}, "run_times": {"this_property": ["HSE06 single point with band energies (9 atoms, 60 k-points, bands at 4 k-points): 43 s on 16 vCPUs (Intel Xeon).", "r²SCAN single point with independent-particle optics, 2 runs (9 atoms, 180 k-points): 10 s (1 k-point for the optics, 33 empty bands) and 6.4 min (42 empty bands) on 4 vCPUs (AMD EPYC).", "Together these used 38 vCPU-minutes."]}}